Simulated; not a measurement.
{"material": "monolayer HfS₂ on AuIn₂(111)", "family": "contacts to monolayer semiconductors", "design": {"channel": "HfS2", "contact": "AuIn2", "face": null}, "system": "monolayer HfS₂ on AuIn₂(111)", "channel": "HfS₂", "contact": "AuIn₂", "contact_structure": "fluorite", "contact_face": "(111)", "method": "One unstrained sheet on a slab of the contact, relaxed in r²SCAN+rVV10 by our DFT code, with 0.1 eV of Gaussian smearing, from a structure that the learned potential PET-MAD had chosen and relaxed. The free sheet's HSE06 band edges, with spin–orbit shifts from r²SCAN in VASP, are placed by the electrostatic potential at the sheet's innermost atoms. The values are the cells' weighted mean.", "check_against_measurements": {"summary": "Against published spectra of 18 monolayers on clean conductors (such as those of Bruix et al.), hole barriers were 0.20 eV off (root mean square, and 0.64 at worst), and the change from one channel to another 0.13 eV off, while three monolayer transistors' electron barriers (Xing et al. and Liu et al.) were 0.16 to 0.63 eV under the calculated ones. The change from one contact to another is much less sure: in those spectra it was 0.23 eV off, no better than predicting no change (0.20), and in devices, mostly of thicker flakes that were calculated as one sheet, it was 0.34 eV off against 0.42, a gain that rests on one laboratory's series, with only 5 of 14 large calculated changes measured at half their size or more. One more measured contact gave no result, as its relaxation didn't settle. A later comparison, with one spectrum each of MoSSe, WSSe, PtTe₂, phosphorene, arsenene and PbI₂ (such as that of Sakano et al.), was worse: their hole barriers were 0.38 eV off (0.73 for phosphorene), and a change of channel 0.41 eV, against 0.73 for predicting none. Beyond those, only the dichalcogenides of Mo and W, PtSe₂, InSe and GaSe were compared. The other properties, the metallic compounds and most of the other contacts weren't.", "properties": {"electron barrier": {"bar": "missed, with an error of 0.23 eV in a change of contact in spectra, against 0.20 for predicting no change, though it met the bar in devices and, over all the spectra, for a change of channel", "least_change_taken_as_resolved": "0.45 eV"}, "hole barrier": {"bar": "missed, with an error of 0.23 eV in a change of contact in spectra, against 0.20 for predicting no change, though it met the bar in devices and, over all the spectra, for a change of channel", "least_change_taken_as_resolved": "0.45 eV"}}, "failed": {"a barrier's change between two contacts, against spectra": "an error in a change of 0.23 eV, against a bar of 0.40 and 0.20 for predicting no change, though it beat that against devices"}}, "limits": "This is an ideal, clean and static contact to an undoped sheet, unlike a metal that is evaporated straight onto one. The free sheet's edges are moved rigidly, which leaves out the contact's screening of the gap and the mixing of their states. Barriers read from transistors can be far lower. Only pure Fe, Co and Ni have spin, and no charge density wave is looked for, though a contact's free top layer can relax into one. The sheet can shift one thin slab's work function by up to about 0.3 eV.", "caution": "Some of these results are doubtful; see the notes after them.", "definitions": "The electron barrier is the sheet's conduction edge less the Fermi level, and the hole barrier the Fermi level less its valence edge. The spacing is between the two facing planes of atoms. The work of separation parts the two without letting either relax.", "free_sheet": {"structure": "1T", "lattice_A": [3.633, 3.633], "ionisation_energy_eV": 6.946, "electron_affinity_eV": 4.893}, "values": {"electron_barrier_eV": 0.275, "hole_barrier_eV": 1.778, "work_function_of_slab_underside_eV": 4.199, "vacuum_level_change_on_adding_sheet_eV": 0.886, "rigid_work_of_separation_J_per_m2": 0.527, "spacing_between_outer_planes_A": 2.609}, "cells": [{"contact_thickness": "9 planes", "contact_strains": [0.0305, 0.0305], "area_A2": 137.18, "weight": 0.5, "values": {"electron_barrier_eV": 0.282, "hole_barrier_eV": 1.771, "work_function_of_slab_underside_eV": 4.247, "vacuum_level_change_on_adding_sheet_eV": 0.841, "rigid_work_of_separation_J_per_m2": 0.537, "spacing_between_outer_planes_A": 2.6}, "largest_force_eV_per_A": 0.039, "structure_from_learned_potential": {"cell_A": [[0.0, 12.586, 0.0], [-10.9, -6.293, 0.0], [0.0, 0.0, 28.536]], "symbols": ["Hf", "S", "S", "Hf", "S", "S", "Hf", "S", "S", "Hf", "S", "S", "Hf", "S", "S", "Hf", "S", "S", "Hf", "S", "S", "Hf", "S", "S", "Hf", "S", "S", "Hf", "S", "S", "Hf", "S", "S", "Hf", "S", "S", "In", "In", "In", "In", "In", "In", "In", "Au", "Au", "Au", "Au", "Au", "Au", "Au", "In", "In", "In", "In", "In", "In", "In", "In", "In", "In", "In", "In", "In", "In", "Au", "Au", "Au", "Au", "Au", "Au", "Au", "In", "In", "In", "In", "In", "In", "In", "In", "In", "In", "In", "In", "In", "In", "Au", "Au", "Au", "Au", "Au", "Au", "Au", "In", "In", "In", "In", "In", "In", "In"], "positions_A": [[-9.097, 7.149, 20.108], [-9.094, 9.252, 21.528], [-7.303, 8.217, 18.607], [-5.48, 7.177, 20.054], [-5.452, 9.242, 21.506], [-3.628, 8.232, 18.59], [-7.272, 10.305, 20.098], [-7.283, 12.394, 21.532], [-5.46, 11.349, 18.614], [-9.091, 13.433, 20.095], [-9.101, 15.53, 21.528], [-7.295, 14.497, 18.616], [-3.642, 10.332, 20.093], [-3.658, 12.406, 21.528], [-1.818, 11.354, 18.627], [-5.485, 13.438, 20.093], [-5.461, 15.556, 21.491], [-3.66, 14.46, 18.598], [-7.315, 16.584, 20.091], [-7.254, 18.694, 21.504], [-5.505, 17.651, 18.588], [-0.014, 10.306, 20.104], [-0.018, 12.398, 21.536], [1.785, 11.355, 18.631], [-1.829, 13.437, 20.102], [-1.853, 15.561, 21.486], [-0.012, 14.464, 18.624], [-3.664, 16.572, 20.042], [-3.644, 18.686, 21.433], [-1.818, 17.613, 18.588], [0.011, 16.565, 20.08], [-0.03, 18.677, 21.489], [1.809, 17.625, 18.612], [-1.807, 19.75, 20.048], [-1.837, 21.812, 21.502], [0.018, 20.799, 18.602], [-0.006, 0.01, 15.981], [-1.568, 4.514, 15.903], [-4.658, 0.892, 16.022], [-7.807, -2.685, 16.056], [-3.137, 8.958, 15.937], [-6.204, 5.394, 15.921], [-9.338, 1.797, 16.021], [-4.147, 3.58, 15.106], [-5.732, 8.097, 15.122], [-8.818, 4.48, 15.192], [-1.034, 7.204, 15.114], [-7.259, -0.002, 15.153], [-10.368, -3.58, 15.165], [-2.608, -0.908, 15.185], [-2.076, 1.798, 14.355], [-3.633, 6.293, 14.355], [-6.747, 2.697, 14.355], [-9.862, -0.899, 14.355], [-5.19, -1.798, 14.355], [-8.304, 7.192, 14.355], [-0.519, 9.889, 14.355], [-8.824, 4.495, 12.328], [-10.381, -3.596, 12.328], [-2.595, -0.899, 12.328], [-5.709, 8.091, 12.328], [-1.038, 7.192, 12.328], [-4.152, 3.596, 12.328], [-7.266, 0.0, 12.328], [-2.076, 1.798, 11.515], [-3.633, 6.293, 11.515], [-6.747, 2.697, 11.515], [-9.862, -0.899, 11.515], [-5.19, -1.798, 11.515], [-8.304, 7.192, 11.515], [-0.519, 9.889, 11.515], [0.0, 0.0, 10.61], [-1.557, 4.495, 10.61], [-4.671, 0.899, 10.61], [-7.786, -2.697, 10.61], [-3.114, 8.99, 10.61], [-6.228, 5.394, 10.61], [-9.343, 1.798, 10.61], [-6.747, 2.697, 8.641], [-8.304, 7.192, 8.641], [-0.519, 9.889, 8.641], [-3.633, 6.293, 8.641], [-9.862, -0.899, 8.641], [-2.076, 1.798, 8.641], [-5.19, -1.798, 8.641], [0.0, 0.0, 7.769], [-1.557, 4.495, 7.769], [-4.671, 0.899, 7.769], [-7.786, -2.697, 7.769], [-3.114, 8.99, 7.769], [-6.228, 5.394, 7.769], [-9.343, 1.798, 7.769], [-8.824, 4.495, 7.0], [-10.381, -3.596, 7.0], [-2.595, -0.899, 7.0], [-5.709, 8.091, 7.0], [-1.038, 7.192, 7.0], [-4.152, 3.596, 7.0], [-7.266, 0.0, 7.0]]}, "structure_after_dft": {"cell_A": [[0.0, 12.586, 0.0], [-10.9, -6.293, 0.0], [0.0, 0.0, 28.536]], "symbols": ["Hf", "S", "S", "Hf", "S", "S", "Hf", "S", "S", "Hf", "S", "S", "Hf", "S", "S", "Hf", "S", "S", "Hf", "S", "S", "Hf", "S", "S", "Hf", "S", "S", "Hf", "S", "S", "Hf", "S", "S", "Hf", "S", "S", "In", "In", "In", "In", "In", "In", "In", "Au", "Au", "Au", "Au", "Au", "Au", "Au", "In", "In", "In", "In", "In", "In", "In", "In", "In", "In", "In", "In", "In", "In", "Au", "Au", "Au", "Au", "Au", "Au", "Au", "In", "In", "In", "In", "In", "In", "In", "In", "In", "In", "In", "In", "In", "In", "Au", "Au", "Au", "Au", "Au", "Au", "Au", "In", "In", "In", "In", "In", "In", "In"], "positions_A": [[-9.094, 7.136, 20.038], [-9.092, 9.25, 21.46], [-7.303, 8.213, 18.536], [-5.482, 7.17, 19.992], [-5.451, 9.238, 21.435], [-3.624, 8.233, 18.517], [-7.268, 10.299, 20.034], [-7.282, 12.394, 21.46], [-5.458, 11.35, 18.549], [-9.099, 13.432, 20.033], [-9.102, 15.532, 21.467], [-7.294, 14.498, 18.546], [-3.637, 10.344, 20.029], [-3.653, 12.409, 21.464], [-1.814, 11.358, 18.557], [-5.482, 13.444, 20.031], [-5.457, 15.559, 21.424], [-3.654, 14.461, 18.528], [-7.327, 16.576, 20.026], [-7.252, 18.689, 21.441], [-5.503, 17.651, 18.514], [-0.018, 10.313, 20.038], [-0.014, 12.399, 21.48], [1.784, 11.353, 18.557], [-1.816, 13.441, 20.037], [-1.847, 15.566, 21.423], [-0.01, 14.459, 18.548], [-3.656, 16.569, 19.982], [-3.643, 18.685, 21.369], [-1.816, 17.614, 18.514], [0.023, 16.558, 20.014], [-0.033, 18.677, 21.422], [1.809, 17.629, 18.541], [-1.81, 19.756, 19.989], [-1.839, 21.813, 21.439], [0.018, 20.803, 18.533], [-0.004, 0.007, 15.954], [-1.563, 4.508, 15.875], [-4.658, 0.902, 15.969], [-7.794, -2.698, 15.988], [-3.129, 8.969, 15.906], [-6.21, 5.386, 15.893], [-9.346, 1.8, 15.972], [-4.153, 3.589, 15.101], [-5.717, 8.093, 15.111], [-8.823, 4.487, 15.146], [-1.036, 7.195, 15.107], [-7.265, -0.002, 15.135], [-10.371, -3.589, 15.132], [-2.605, -0.898, 15.14], [-2.076, 1.798, 14.392], [-3.633, 6.293, 14.392], [-6.747, 2.697, 14.392], [-9.862, -0.899, 14.392], [-5.19, -1.798, 14.392], [-8.304, 7.192, 14.392], [-0.519, 9.889, 14.392], [-8.824, 4.495, 12.33], [-10.381, -3.596, 12.33], [-2.595, -0.899, 12.33], [-5.709, 8.091, 12.33], [-1.038, 7.192, 12.33], [-4.152, 3.596, 12.33], [-7.266, 0.0, 12.33], [-2.076, 1.798, 11.556], [-3.633, 6.293, 11.556], [-6.747, 2.697, 11.556], [-9.862, -0.899, 11.556], [-5.19, -1.798, 11.556], [-8.304, 7.192, 11.556], [-0.519, 9.889, 11.556], [0.0, 0.0, 10.68], [-1.557, 4.495, 10.68], [-4.671, 0.899, 10.68], [-7.786, -2.697, 10.68], [-3.114, 8.99, 10.68], [-6.228, 5.394, 10.68], [-9.343, 1.798, 10.68], [-6.747, 2.697, 8.697], [-8.304, 7.192, 8.697], [-0.519, 9.889, 8.697], [-3.633, 6.293, 8.697], [-9.862, -0.899, 8.697], [-2.076, 1.798, 8.697], [-5.19, -1.798, 8.697], [0.0, 0.0, 7.905], [-1.557, 4.495, 7.905], [-4.671, 0.899, 7.905], [-7.786, -2.697, 7.905], [-3.114, 8.99, 7.905], [-6.228, 5.394, 7.905], [-9.343, 1.798, 7.905], [-8.824, 4.495, 7.064], [-10.381, -3.596, 7.064], [-2.595, -0.899, 7.064], [-5.709, 8.091, 7.064], [-1.038, 7.192, 7.064], [-4.152, 3.596, 7.064], [-7.266, 0.0, 7.064]]}}, {"contact_thickness": "12 planes", "contact_strains": [0.0305, 0.0305], "area_A2": 137.18, "weight": 0.5, "values": {"electron_barrier_eV": 0.268, "hole_barrier_eV": 1.785, "work_function_of_slab_underside_eV": 4.15, "vacuum_level_change_on_adding_sheet_eV": 0.932, "rigid_work_of_separation_J_per_m2": 0.518, "spacing_between_outer_planes_A": 2.619}, "largest_force_eV_per_A": 0.012, "structure_from_learned_potential": {"cell_A": [[0.0, 12.586, 0.0], [-10.9, -6.293, 0.0], [0.0, 0.0, 32.232]], "symbols": ["Hf", "S", "S", "Hf", "S", "S", "Hf", "S", "S", "Hf", "S", "S", "Hf", "S", "S", "Hf", "S", "S", "Hf", "S", "S", "Hf", "S", "S", "Hf", "S", "S", "Hf", "S", "S", "Hf", "S", "S", "Hf", "S", "S", "In", "In", "In", "In", "In", "In", "In", "Au", "Au", "Au", "Au", "Au", "Au", "Au", "In", "In", "In", "In", "In", "In", "In", "In", "In", "In", "In", "In", "In", "In", "Au", "Au", "Au", "Au", "Au", "Au", "Au", "In", "In", "In", "In", "In", "In", "In", "In", "In", "In", "In", "In", "In", "In", "Au", "Au", "Au", "Au", "Au", "Au", "Au", "In", "In", "In", "In", "In", "In", "In", "In", "In", "In", "In", "In", "In", "In", "Au", "Au", "Au", "Au", "Au", "Au", "Au", "In", "In", "In", "In", "In", "In", "In"], "positions_A": [[-13.346, 3.116, 23.8], [-13.361, 5.207, 25.231], [-11.538, 4.165, 22.314], [-9.718, 3.148, 23.788], [-9.731, 5.218, 25.228], [-7.893, 4.171, 22.321], [-11.559, 6.254, 23.796], [-11.536, 8.37, 25.197], [-9.738, 7.276, 22.298], [-13.39, 9.395, 23.796], [-13.335, 11.509, 25.208], [-11.587, 10.465, 22.287], [-7.908, 6.255, 23.798], [-7.929, 8.377, 25.183], [-6.089, 7.276, 22.318], [-9.746, 9.386, 23.74], [-9.717, 11.503, 25.128], [-7.9, 10.424, 22.281], [-11.562, 12.574, 23.756], [-11.525, 14.642, 25.205], [-9.713, 13.633, 22.287], [-4.274, 6.255, 23.803], [-4.273, 8.359, 25.224], [-2.48, 7.324, 22.306], [-6.067, 9.376, 23.774], [-6.107, 11.492, 25.176], [-4.264, 10.434, 22.308], [-7.885, 12.562, 23.736], [-7.911, 14.624, 25.19], [-6.056, 13.613, 22.293], [-4.26, 12.538, 23.787], [-4.282, 14.632, 25.224], [-2.464, 13.604, 22.314], [-6.087, 15.709, 23.799], [-6.096, 17.797, 25.232], [-4.286, 16.753, 22.329], [0.014, -0.01, 19.744], [-1.523, 4.494, 19.641], [-4.676, 0.9, 19.708], [-7.794, -2.68, 19.597], [-3.13, 9.008, 19.746], [-6.24, 5.398, 19.686], [-9.362, 1.77, 19.631], [-4.144, 3.586, 18.899], [-5.694, 8.104, 18.866], [-8.839, 4.489, 18.875], [-1.058, 7.195, 18.824], [-7.265, 0.01, 18.8], [-10.377, -3.616, 18.808], [-2.588, -0.895, 18.851], [-2.076, 1.798, 18.068], [-3.633, 6.293, 18.068], [-6.747, 2.697, 18.068], [-9.862, -0.899, 18.068], [-5.19, -1.798, 18.068], [-8.304, 7.192, 18.068], [-0.519, 9.889, 18.068], [-8.824, 4.495, 16.022], [-10.381, -3.596, 16.022], [-2.595, -0.899, 16.022], [-5.709, 8.091, 16.022], [-1.038, 7.192, 16.022], [-4.152, 3.596, 16.022], [-7.266, 0.0, 16.022], [-2.076, 1.798, 15.238], [-3.633, 6.293, 15.238], [-6.747, 2.697, 15.238], [-9.862, -0.899, 15.238], [-5.19, -1.798, 15.238], [-8.304, 7.192, 15.238], [-0.519, 9.889, 15.238], [0.0, 0.0, 14.308], [-1.557, 4.495, 14.308], [-4.671, 0.899, 14.308], [-7.786, -2.697, 14.308], [-3.114, 8.99, 14.308], [-6.228, 5.394, 14.308], [-9.343, 1.798, 14.308], [-6.747, 2.697, 12.401], [-8.304, 7.192, 12.401], [-0.519, 9.889, 12.401], [-3.633, 6.293, 12.401], [-9.862, -0.899, 12.401], [-2.076, 1.798, 12.401], [-5.19, -1.798, 12.401], [0.0, 0.0, 11.491], [-1.557, 4.495, 11.491], [-4.671, 0.899, 11.491], [-7.786, -2.697, 11.491], [-3.114, 8.99, 11.491], [-6.228, 5.394, 11.491], [-9.343, 1.798, 11.491], [-8.824, 4.495, 10.64], [-10.381, -3.596, 10.64], [-2.595, -0.899, 10.64], [-5.709, 8.091, 10.64], [-1.038, 7.192, 10.64], [-4.152, 3.596, 10.64], [-7.266, 0.0, 10.64], [-4.671, 0.899, 8.64], [-6.228, 5.394, 8.64], [-9.343, 1.798, 8.64], [-1.557, 4.495, 8.64], [-7.786, -2.697, 8.64], [0.0, 0.0, 8.64], [-3.114, 8.99, 8.64], [-8.824, 4.495, 7.785], [-10.381, -3.596, 7.785], [-2.595, -0.899, 7.785], [-5.709, 8.091, 7.785], [-1.038, 7.192, 7.785], [-4.152, 3.596, 7.785], [-7.266, 0.0, 7.785], [-6.747, 2.697, 7.0], [-8.304, 7.192, 7.0], [-0.519, 9.889, 7.0], [-3.633, 6.293, 7.0], [-9.862, -0.899, 7.0], [-2.076, 1.798, 7.0], [-5.19, -1.798, 7.0]]}, "structure_after_dft": {"cell_A": [[0.0, 12.586, 0.0], [-10.9, -6.293, 0.0], [0.0, 0.0, 32.232]], "symbols": ["Hf", "S", "S", "Hf", "S", "S", "Hf", "S", "S", "Hf", "S", "S", "Hf", "S", "S", "Hf", "S", "S", "Hf", "S", "S", "Hf", "S", "S", "Hf", "S", "S", "Hf", "S", "S", "Hf", "S", "S", "Hf", "S", "S", "In", "In", "In", "In", "In", "In", "In", "Au", "Au", "Au", "Au", "Au", "Au", "Au", "In", "In", "In", "In", "In", "In", "In", "In", "In", "In", "In", "In", "In", "In", "Au", "Au", "Au", "Au", "Au", "Au", "Au", "In", "In", "In", "In", "In", "In", "In", "In", "In", "In", "In", "In", "In", "In", "Au", "Au", "Au", "Au", "Au", "Au", "Au", "In", "In", "In", "In", "In", "In", "In", "In", "In", "In", "In", "In", "In", "In", "Au", "Au", "Au", "Au", "Au", "Au", "Au", "In", "In", "In", "In", "In", "In", "In"], "positions_A": [[-13.343, 3.107, 23.747], [-13.357, 5.206, 25.172], [-11.536, 4.162, 22.26], [-9.714, 3.15, 23.74], [-9.728, 5.217, 25.174], [-7.888, 4.17, 22.266], [-11.554, 6.258, 23.743], [-11.536, 8.364, 25.15], [-9.729, 7.284, 22.247], [-13.395, 9.392, 23.746], [-13.338, 11.502, 25.164], [-11.577, 10.465, 22.24], [-7.897, 6.258, 23.747], [-7.92, 8.374, 25.144], [-6.087, 7.278, 22.261], [-9.738, 9.385, 23.708], [-9.717, 11.501, 25.102], [-7.9, 10.429, 22.239], [-11.559, 12.562, 23.721], [-11.527, 14.642, 25.155], [-9.709, 13.623, 22.241], [-4.273, 6.245, 23.748], [-4.269, 8.356, 25.175], [-2.475, 7.314, 22.256], [-6.06, 9.373, 23.731], [-6.103, 11.493, 25.138], [-4.269, 10.436, 22.255], [-7.889, 12.563, 23.709], [-7.913, 14.63, 25.15], [-6.061, 13.612, 22.247], [-4.268, 12.538, 23.742], [-4.28, 14.635, 25.179], [-2.465, 13.606, 22.262], [-6.09, 15.713, 23.749], [-6.093, 17.797, 25.188], [-4.284, 16.75, 22.272], [0.012, -0.001, 19.678], [-1.53, 4.488, 19.608], [-4.678, 0.9, 19.659], [-7.789, -2.682, 19.577], [-3.123, 9.003, 19.681], [-6.236, 5.398, 19.637], [-9.358, 1.775, 19.604], [-4.15, 3.591, 18.842], [-5.7, 8.097, 18.82], [-8.834, 4.494, 18.825], [-1.05, 7.194, 18.798], [-7.265, 0.007, 18.784], [-10.378, -3.608, 18.786], [-2.591, -0.896, 18.816], [-2.076, 1.798, 18.068], [-3.633, 6.293, 18.068], [-6.747, 2.697, 18.068], [-9.862, -0.899, 18.068], [-5.19, -1.798, 18.068], [-8.304, 7.192, 18.068], [-0.519, 9.889, 18.068], [-8.824, 4.495, 16.011], [-10.381, -3.596, 16.011], [-2.595, -0.899, 16.011], [-5.709, 8.091, 16.011], [-1.038, 7.192, 16.011], [-4.152, 3.596, 16.011], [-7.266, 0.0, 16.011], [-2.076, 1.798, 15.228], [-3.633, 6.293, 15.228], [-6.747, 2.697, 15.228], [-9.862, -0.899, 15.228], [-5.19, -1.798, 15.228], [-8.304, 7.192, 15.228], [-0.519, 9.889, 15.228], [0.0, 0.0, 14.35], [-1.557, 4.495, 14.35], [-4.671, 0.899, 14.35], [-7.786, -2.697, 14.35], [-3.114, 8.99, 14.35], [-6.228, 5.394, 14.35], [-9.343, 1.798, 14.35], [-6.747, 2.697, 12.399], [-8.304, 7.192, 12.399], [-0.519, 9.889, 12.399], [-3.633, 6.293, 12.399], [-9.862, -0.899, 12.399], [-2.076, 1.798, 12.399], [-5.19, -1.798, 12.399], [0.0, 0.0, 11.538], [-1.557, 4.495, 11.538], [-4.671, 0.899, 11.538], [-7.786, -2.697, 11.538], [-3.114, 8.99, 11.538], [-6.228, 5.394, 11.538], [-9.343, 1.798, 11.538], [-8.824, 4.495, 10.694], [-10.381, -3.596, 10.694], [-2.595, -0.899, 10.694], [-5.709, 8.091, 10.694], [-1.038, 7.192, 10.694], [-4.152, 3.596, 10.694], [-7.266, 0.0, 10.694], [-4.671, 0.899, 8.689], [-6.228, 5.394, 8.689], [-9.343, 1.798, 8.689], [-1.557, 4.495, 8.689], [-7.786, -2.697, 8.689], [0.0, 0.0, 8.689], [-3.114, 8.99, 8.689], [-8.824, 4.495, 7.897], [-10.381, -3.596, 7.897], [-2.595, -0.899, 7.897], [-5.709, 8.091, 7.897], [-1.038, 7.192, 7.897], [-4.152, 3.596, 7.897], [-7.266, 0.0, 7.897], [-6.747, 2.697, 7.052], [-8.304, 7.192, 7.052], [-0.519, 9.889, 7.052], [-3.633, 6.293, 7.052], [-9.862, -0.899, 7.052], [-2.076, 1.798, 7.052], [-5.19, -1.798, 7.052]]}}], "notes_on_the_results": {"known_limit": "For monolayer HfS₂ on AuIn₂(111), the barriers depend on where in the sheet its HSE06 edges are lined up. If r²SCAN+rVV10's potential is read at the face that is away from the contact, in place of the innermost atoms, the electron barrier is about 0.11 eV lower, and the hole barrier as much higher, which is 5% of the sheet's gap. Which reading is the better is untested here, so that is an uncertainty, and not a correction. Both come from the same runs of our DFT code, and differ because the contact doesn't shift the potential evenly through the sheet.", "notes": ["in the slab's own method the sheet's conduction edge lies at +0.09 eV from the Fermi level, so with 0.1 eV of smearing electrons enter that band and hold the Fermi level there; the electron barrier uses HSE06's edge with its spin–orbit shift, which lies at +0.19 eV from that one"]}, "run_times": ["starting structure from the learned potential PET-MAD, 2 runs (99 to 120 atoms): 35 to 36 s each on 16 vCPUs (AMD EPYC).", "r²SCAN+rVV10 relaxation in our DFT code, 2 runs (99 to 120 atoms): 492 to 770 s each on 60 vCPUs (Intel Xeon).", "r²SCAN+rVV10 single point in our DFT code, 2 runs (99 to 120 atoms): 251 to 281 s each on 60 vCPUs (AMD EPYC).", "r²SCAN+rVV10 single points on the whole and its two parts in our DFT code, 2 runs (99 to 120 atoms): 129 to 831 s each on 60 vCPUs (AMD EPYC, Intel Xeon)."]}